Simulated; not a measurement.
{"material": "Ge/Si₀.₂₁₈₇₅Ge₀.₆₈₇₅Sn₀.₀₉₃₇₅ on Ge(001)", "family": "junctions of silicon, germanium and tin", "design": {"substrate": "Ge", "face": "001", "first": "Ge", "second": "Si0.21875Ge0.6875Sn0.09375"}, "junction": "Ge/Si₀.₂₁₈₇₅Ge₀.₆₈₇₅Sn₀.₀₉₃₇₅ on Ge(001)", "substrate": "Ge", "face": "001", "method": "VASP. Each layer is strained to the substrate's lattice and relaxed in r²SCAN+rVV10. Its band edges are HSE06's, plus the shift that spin–orbit coupling gives the valence edge in r²SCAN. A superlattice of the two, relaxed in r²SCAN, lines them up. An alloy's conduction edge is the centre of its lowest unfolded valley. Its valence edge comes from the centre of its cell's three top levels, split again by the standard three-band formula, with its parents' calculated splitting under this strain and the cell's own strength of spin–orbit coupling.", "check_against_measurements": {"summary": "Against 19 measured junctions on (001), the barrier for holes missed by 0.10 eV on average, which passed narrowly. Most were measured by only one laboratory each, 17 have pure silicon as one side, and only three differ in tin, by up to 10%. The four barriers for electrons all join silicon to alloys with at most 35% germanium, so those in germanium-rich or tin alloys are unchecked, as are junctions of germanium with its tin alloys, the (110) face and the gaps.", "properties": {"barrier for holes": {"bar": "met", "least_change_taken_as_resolved": "0.2 eV"}, "barrier for electrons": {"bar": "missed, with only four measured junctions against the six needed, though those were 0.05 eV off on average", "least_change_taken_as_resolved": "0.2 eV"}}}, "limits": "The atoms are at rest and the interfaces abrupt. Each layer is taken as coherent and uniform, whether or not it could be grown so. This method's gaps are mostly too small, by up to about 0.3 eV in cubic III–V compounds, 0.5 in cubic II–VI ones and 0.9 in ZnO, so it can close a narrow gap that is really open. Against the centre of the top levels in cells of 256 atoms, in r²SCAN without spin–orbit coupling, an alloy's valence edge was mostly within 0.04 eV, but up to 0.12 too low in alloys of very unlike anions, whose highest, partly localised level lay up to 0.18 above it. The small cell also mixes the valleys, so the conduction edge can lie 0.3 eV above the cell's lowest level, and is then uncertain by about 0.1.", "definition": "A barrier is the step in energy that a carrier meets in passing from the first layer into the second, as the mean of the superlattice's two interfaces. For electrons it is the second layer's conduction edge less the first's, and for holes the first layer's valence edge less the second's.", "barriers_eV": {"HSE06": {"electrons": 0.042, "holes": 0.001}, "HSE06 with spin–orbit coupling": {"electrons": 0.042, "holes": -0.004}}, "alignment_as_calculated": "of type II, with electrons in the first layer and holes in the second, whose edges lie 0.71 eV apart, though its smaller barrier is near enough to zero for the method's error to change the type", "first_layer": {"material": "Ge", "cell": "four atoms", "unstrained_a_by_Vegards_law_A": 5.65, "mean_strain_in_plane_percent": 0.0, "strain_along_growth_axis_percent": 0.0, "mean_tensile_stress_in_plane_GPa": -0.0, "mean_bond_lengths_A": {"Ge–Ge": 2.447}, "band_gap_eV": {"HSE06": 0.812, "HSE06 with spin–orbit coupling": 0.716}, "HSE06_valleys_above_conduction_edge_eV": {"L": [-0.0, -0.0, 0.0, 0.0], "Γ": [0.09], "Δ": [0.24, 0.24, 0.24], "X": [0.44, 0.44, 0.44]}, "r2SCAN_splitting_of_top_two_valence_bands_eV": 0.0, "structure_before_relaxing": {"cell_A": [[3.995, 0.0, 0.0], [0.0, 3.995, 0.0], [0.0, 0.0, 5.65]], "symbols": ["Ge", "Ge", "Ge", "Ge"], "positions_A": [[0.0, 0.0, 0.706], [1.998, 0.0, 2.119], [1.998, 1.998, 3.531], [0.0, 1.998, 4.944]]}, "structure_after_relaxing": {"cell_A": [[3.995, 0.0, 0.0], [0.0, 3.995, 0.0], [0.0, 0.0, 5.65]], "symbols": ["Ge", "Ge", "Ge", "Ge"], "positions_A": [[0.0, 0.0, 0.706], [1.998, 0.0, 2.119], [1.998, 1.998, 3.531], [0.0, 1.998, 4.944]]}}, "second_layer": {"material": "Si0.21875Ge0.6875Sn0.09375", "cell": "one special quasirandom structure of 32 atoms", "unstrained_a_by_Vegards_law_A": 5.685, "mean_strain_in_plane_percent": -0.62, "strain_along_growth_axis_percent": 0.4, "mean_tensile_stress_in_plane_GPa": -0.8, "mean_bond_lengths_A": {"Ge–Ge": 2.449, "Ge–Sn": 2.569, "Si–Ge": 2.413, "Si–Si": 2.388, "Si–Sn": 2.535, "Sn–Sn": 2.695}, "band_gap_eV": {"HSE06": 0.855, "HSE06 with spin–orbit coupling": 0.753}, "HSE06_valleys_above_conduction_edge_eV": {"L": [0.0, 0.01, 0.03, 0.01], "Δ": [0.01, 0.01, 0.05], "X": [0.1, 0.1, 0.13], "Γ": [0.37]}, "splitting_of_top_two_valence_bands_from_its_parents_under_this_strain_eV": 0.055, "small_cells_own_highest_level_above_the_valence_edge_eV": 0.037, "structure_before_relaxing": {"cell_A": [[7.99, 0.0, 0.0], [0.0, 7.99, 0.0], [0.0, 0.0, 11.436]], "symbols": ["Ge", "Ge", "Si", "Sn", "Ge", "Si", "Ge", "Si", "Ge", "Ge", "Ge", "Ge", "Sn", "Ge", "Si", "Si", "Ge", "Ge", "Ge", "Ge", "Si", "Sn", "Ge", "Si", "Ge", "Ge", "Ge", "Ge", "Ge", "Ge", "Ge", "Ge"], "positions_A": [[0.0, 0.0, 0.715], [1.998, 0.0, 2.144], [1.998, 1.998, 3.574], [0.0, 1.998, 5.003], [0.0, 0.0, 6.433], [1.998, 0.0, 7.862], [1.998, 1.998, 9.292], [0.0, 1.998, 10.721], [0.0, 3.995, 0.715], [1.998, 3.995, 2.144], [1.998, 5.993, 3.574], [0.0, 5.993, 5.003], [0.0, 3.995, 6.433], [1.998, 3.995, 7.862], [1.998, 5.993, 9.292], [0.0, 5.993, 10.721], [3.995, 0.0, 0.715], [5.993, 0.0, 2.144], [5.993, 1.998, 3.574], [3.995, 1.998, 5.003], [3.995, 0.0, 6.433], [5.993, 0.0, 7.862], [5.993, 1.998, 9.292], [3.995, 1.998, 10.721], [3.995, 3.995, 0.715], [5.993, 3.995, 2.144], [5.993, 5.993, 3.574], [3.995, 5.993, 5.003], [3.995, 3.995, 6.433], [5.993, 3.995, 7.862], [5.993, 5.993, 9.292], [3.995, 5.993, 10.721]]}, "structure_after_relaxing": {"cell_A": [[7.99, 0.0, 0.0], [0.0, 7.99, 0.0], [0.0, 0.0, 11.415]], "symbols": ["Ge", "Ge", "Si", "Sn", "Ge", "Si", "Ge", "Si", "Ge", "Ge", "Ge", "Ge", "Sn", "Ge", "Si", "Si", "Ge", "Ge", "Ge", "Ge", "Si", "Sn", "Ge", "Si", "Ge", "Ge", "Ge", "Ge", "Ge", "Ge", "Ge", "Ge"], "positions_A": [[0.012, 0.002, 0.669], [2.03, 0.019, 2.097], [2.099, 1.998, 3.444], [0.038, 1.925, 4.881], [0.136, -0.086, 6.446], [2.042, -0.042, 7.88], [2.018, 1.949, 9.317], [0.02, 2.005, 10.716], [0.034, 3.995, 0.685], [2.02, 3.981, 2.123], [2.02, 5.997, 3.515], [0.02, 6.057, 4.902], [-0.004, 4.069, 6.514], [2.088, 4.027, 7.993], [2.01, 6.032, 9.31], [0.051, 5.987, 10.701], [3.989, 0.013, 0.666], [5.965, -0.011, 2.07], [5.879, 1.979, 3.475], [3.934, 1.983, 4.981], [3.873, 0.001, 6.377], [5.964, -0.007, 7.849], [5.978, 2.054, 9.417], [3.98, 1.993, 10.738], [3.97, 3.986, 0.678], [5.976, 4.012, 2.096], [5.969, 6.02, 3.545], [3.97, 6.01, 5.005], [3.975, 3.997, 6.447], [5.885, 3.999, 7.975], [5.993, 5.934, 9.414], [3.948, 6.001, 10.72]]}}, "superlattice_before_relaxing": {"cell_A": [[7.99, 0.0, 0.0], [0.0, 7.99, 0.0], [0.0, 0.0, 34.073]], "symbols": ["Ge", "Ge", "Ge", "Ge", "Ge", "Ge", "Ge", "Ge", "Ge", "Ge", "Ge", "Ge", "Ge", "Ge", "Ge", "Ge", "Ge", "Ge", "Ge", "Ge", "Ge", "Ge", "Ge", "Ge", "Ge", "Ge", "Ge", "Ge", "Ge", "Ge", "Ge", "Ge", "Ge", "Ge", "Ge", "Ge", "Ge", "Ge", "Ge", "Ge", "Ge", "Ge", "Ge", "Ge", "Ge", "Ge", "Ge", "Ge", "Ge", "Ge", "Si", "Sn", "Ge", "Si", "Ge", "Si", "Ge", "Ge", "Ge", "Ge", "Sn", "Ge", "Si", "Si", "Ge", "Ge", "Ge", "Ge", "Si", "Sn", "Ge", "Si", "Ge", "Ge", "Ge", "Ge", "Ge", "Ge", "Ge", "Ge", "Ge", "Ge", "Si", "Sn", "Ge", "Ge", "Ge", "Ge", "Ge", "Ge", "Ge", "Ge", "Ge", "Ge", "Ge", "Ge"], "positions_A": [[7.99, 7.99, 0.706], [1.998, 7.99, 2.119], [1.998, 1.998, 3.531], [7.99, 1.998, 4.944], [7.99, 7.99, 6.356], [1.998, 7.99, 7.769], [1.998, 1.998, 9.181], [7.99, 1.998, 10.594], [7.99, 7.99, 12.006], [1.998, 7.99, 13.419], [1.998, 1.998, 14.831], [7.99, 1.998, 16.244], [7.99, 3.995, 0.706], [1.998, 3.995, 2.119], [1.998, 5.993, 3.531], [7.99, 5.993, 4.944], [7.99, 3.995, 6.356], [1.998, 3.995, 7.769], [1.998, 5.993, 9.181], [7.99, 5.993, 10.594], [7.99, 3.995, 12.006], [1.998, 3.995, 13.419], [1.998, 5.993, 14.831], [7.99, 5.993, 16.244], [3.995, 7.99, 0.706], [5.993, 7.99, 2.119], [5.993, 1.998, 3.531], [3.995, 1.998, 4.944], [3.995, 7.99, 6.356], [5.993, 7.99, 7.769], [5.993, 1.998, 9.181], [3.995, 1.998, 10.594], [3.995, 7.99, 12.006], [5.993, 7.99, 13.419], [5.993, 1.998, 14.831], [3.995, 1.998, 16.244], [3.995, 3.995, 0.706], [5.993, 3.995, 2.119], [5.993, 5.993, 3.531], [3.995, 5.993, 4.944], [3.995, 3.995, 6.356], [5.993, 3.995, 7.769], [5.993, 5.993, 9.181], [3.995, 5.993, 10.594], [3.995, 3.995, 12.006], [5.993, 3.995, 13.419], [5.993, 5.993, 14.831], [3.995, 5.993, 16.244], [0.012, 0.002, 17.619], [2.03, 0.019, 19.047], [2.099, 1.998, 20.394], [0.038, 1.925, 21.831], [0.136, 7.904, 23.396], [2.042, 7.949, 24.83], [2.018, 1.949, 26.267], [0.02, 2.005, 27.666], [0.034, 3.995, 17.635], [2.02, 3.981, 19.073], [2.02, 5.997, 20.465], [0.02, 6.057, 21.852], [7.987, 4.069, 23.464], [2.088, 4.027, 24.943], [2.01, 6.032, 26.26], [0.051, 5.987, 27.651], [3.989, 0.013, 17.616], [5.965, 7.979, 19.02], [5.879, 1.979, 20.425], [3.934, 1.983, 21.931], [3.873, 0.001, 23.327], [5.964, 7.984, 24.799], [5.978, 2.054, 26.367], [3.98, 1.993, 27.688], [3.97, 3.986, 17.628], [5.976, 4.012, 19.046], [5.969, 6.02, 20.495], [3.97, 6.01, 21.955], [3.975, 3.997, 23.397], [5.885, 3.999, 24.925], [5.993, 5.934, 26.364], [3.948, 6.001, 27.67], [0.012, 0.002, 29.035], [2.03, 0.019, 30.463], [2.099, 1.998, 31.81], [0.038, 1.925, 33.247], [0.034, 3.995, 29.05], [2.02, 3.981, 30.488], [2.02, 5.997, 31.88], [0.02, 6.057, 33.267], [3.989, 0.013, 29.031], [5.965, 7.979, 30.436], [5.879, 1.979, 31.841], [3.934, 1.983, 33.347], [3.97, 3.986, 29.044], [5.976, 4.012, 30.461], [5.969, 6.02, 31.91], [3.97, 6.01, 33.37]]}, "superlattice_after_relaxing": {"cell_A": [[7.99, 0.0, 0.0], [0.0, 7.99, 0.0], [0.0, 0.0, 34.073]], "symbols": ["Ge", "Ge", "Ge", "Ge", "Ge", "Ge", "Ge", "Ge", "Ge", "Ge", "Ge", "Ge", "Ge", "Ge", "Ge", "Ge", "Ge", "Ge", "Ge", "Ge", "Ge", "Ge", "Ge", "Ge", "Ge", "Ge", "Ge", "Ge", "Ge", "Ge", "Ge", "Ge", "Ge", "Ge", "Ge", "Ge", "Ge", "Ge", "Ge", "Ge", "Ge", "Ge", "Ge", "Ge", "Ge", "Ge", "Ge", "Ge", "Ge", "Ge", "Si", "Sn", "Ge", "Si", "Ge", "Si", "Ge", "Ge", "Ge", "Ge", "Sn", "Ge", "Si", "Si", "Ge", "Ge", "Ge", "Ge", "Si", "Sn", "Ge", "Si", "Ge", "Ge", "Ge", "Ge", "Ge", "Ge", "Ge", "Ge", "Ge", "Ge", "Si", "Sn", "Ge", "Ge", "Ge", "Ge", "Ge", "Ge", "Ge", "Ge", "Ge", "Ge", "Ge", "Ge"], "positions_A": [[7.985, 7.904, 0.749], [2.021, 7.97, 2.104], [2.0, 1.997, 3.498], [7.99, 1.998, 4.915], [7.989, 7.991, 6.335], [1.993, 7.994, 7.757], [1.995, 1.996, 9.174], [7.99, 1.995, 10.583], [7.993, 7.992, 11.996], [1.99, 7.994, 13.421], [1.99, 2.005, 14.838], [7.983, 2.0, 16.263], [7.99, 4.083, 0.753], [2.022, 4.017, 2.109], [2.029, 5.994, 3.543], [7.987, 5.993, 4.917], [7.989, 3.994, 6.336], [1.993, 3.991, 7.759], [1.997, 5.993, 9.168], [7.991, 5.995, 10.581], [7.991, 3.993, 11.986], [1.986, 3.992, 13.408], [1.977, 5.986, 14.82], [7.99, 5.993, 16.273], [3.997, 7.995, 0.643], [5.966, 7.975, 2.109], [5.988, 1.999, 3.503], [3.993, 1.998, 4.922], [3.995, 8.002, 6.354], [5.995, 7.994, 7.758], [5.994, 1.996, 9.176], [3.994, 1.997, 10.59], [3.993, 7.989, 12.009], [6.002, 7.991, 13.412], [6.002, 2.0, 14.823], [4.004, 2.008, 16.227], [3.992, 3.992, 0.643], [5.966, 4.012, 2.105], [5.959, 5.992, 3.537], [3.995, 5.992, 4.975], [3.994, 3.982, 6.357], [5.996, 3.99, 7.76], [5.992, 5.994, 9.17], [3.994, 5.993, 10.588], [3.995, 3.996, 12.005], [6.005, 3.995, 13.407], [6.014, 5.991, 14.819], [3.996, 5.983, 16.185], [0.003, 0.007, 17.691], [2.052, 0.009, 19.055], [2.119, 2.004, 20.383], [0.049, 1.925, 21.818], [0.141, 7.912, 23.4], [2.042, 7.95, 24.838], [2.022, 1.943, 26.273], [0.026, 2.003, 27.661], [-0.011, 3.991, 17.696], [2.034, 3.99, 19.053], [2.026, 5.99, 20.477], [0.024, 6.056, 21.868], [7.986, 4.06, 23.473], [2.088, 4.026, 24.957], [2.011, 6.038, 26.263], [0.058, 5.989, 27.642], [3.993, -0.024, 17.585], [5.94, 7.975, 19.043], [5.859, 1.97, 20.456], [3.923, 1.985, 21.956], [3.867, 0.002, 23.342], [5.965, 7.988, 24.802], [5.973, 2.05, 26.383], [3.973, 1.985, 27.708], [4.011, 4.02, 17.626], [5.961, 4.014, 19.107], [5.961, 6.028, 20.532], [3.965, 6.009, 21.982], [3.974, 3.997, 23.419], [5.884, 3.996, 24.941], [5.99, 5.94, 26.373], [3.941, 6.012, 27.686], [0.016, 0.001, 29.021], [1.999, 0.019, 30.485], [2.07, 1.994, 31.839], [0.015, 2.0, 33.32], [0.05, 3.997, 29.029], [2.008, 3.98, 30.508], [1.991, 6.0, 31.907], [-0.006, 5.992, 33.332], [3.986, 0.014, 29.075], [5.999, 7.976, 30.446], [5.924, 2.009, 31.802], [3.977, 1.998, 33.271], [3.955, 3.987, 29.048], [5.991, 4.014, 30.409], [6.001, 5.986, 31.881], [4.001, 5.994, 33.303]]}, "run_times": ["r²SCAN+rVV10 relaxation of a strained layer in VASP, 2 runs (4 to 32 atoms): 76 to 1,863 s each on 16 vCPUs (Intel Xeon).", "r²SCAN and HSE06 levels of a strained layer in VASP, 2 runs (4 to 32 atoms): 237 to 2,281 s each on 16 vCPUs (Intel Xeon).", "r²SCAN levels of a strained layer, without and with spin–orbit coupling, in VASP, 2 runs (4 to 32 atoms): 44 to 674 s each on 16 vCPUs (AMD EPYC, Intel Xeon).", "r²SCAN relaxation of the superlattice in VASP (96 atoms): 1,488 s on 60 vCPUs (Intel Xeon)."]}